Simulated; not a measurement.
{"material": "amorphous SiO₂/largely crystalline HfO₂ with an oxide layer of 75% Li and 25% Al", "family": "dipole layers between amorphous silica and largely crystalline hafnia", "design": {"dopant": "Al", "codopant": "Li", "share": 75}, "added_cations_1e14_per_cm2": {"Al": 1.81, "Li": 5.44}, "method": "Learned potentials made this structure. NEP89 quenched the two films, and PET-MAD relaxed them, and then, with every mass set to 25 u, melted the middle of the stack at 5000 K, held it at 3200 K for 4.5 ps, cooled it to 1400 K in 9 ps and then to 100 K, and relaxed it. r²SCAN at 500 eV (PAW, Γ point, dipole correction) then relaxed it for up to 12 steps, towards 0.12 eV/Å. Atoms tagged 0 stayed where the potentials put them, and those tagged 2 moved as one body. The undoped stacks' and crystalline oxides' values were calculated beforehand in the DFT code, with the same PAW files. A threshold shift is the vacuum step of a blank, which is the same stack with a layer of HfO₂, less this stack's.", "check_against_measurements": "This method missed its check: for six elements, differences between mean shifts were 0.32 V off, where 0.25 was allowed and predicting no change gives 0.44. That supports a large change's direction, and not its size. The other quantities are unchecked. Measured with Al alone, in other stacks: +40 mV for each 10¹⁴/cm² (Suarez-Segovia et al., IEEE Electron Device Letters), and +0.12 V for 0.56 nm of its oxide (Zheng et al., IEEE Transactions on Electron Devices, 2022). No measured shift was compared for Li.", "limits": "There is no silicon channel, gate metal or fixed charge, and the layer was put at the interface by hand. The potentials have no explicit long-range electrostatics. PET-MAD's energies favour large dipoles more than r²SCAN's do, so it probably exaggerates differences between layers. The slab's free faces can set its gap. The melt's height is fixed by an assumed volume for each oxide, which the added thickness mostly repeats.", "note": "This is one small glass. Its step scatters from glass to glass by 0.6 to 1.2 V, depending on the layer, so only the mean of many is a prediction. A state's shares are as the DFT code divides it among the atoms, and another division would give other shares.", "zero_of_the_shifts": "The blank only adds HfO₂ to HfO₂, which should shift nothing, yet its vacuum step lies 0.26 ± 0.05 V from that of the stack with no layer, for an unknown cause. So the zero of these shifts is unsure by about that much, and those from the blank were mostly more negative than the measured ones.", "threshold_shift_of_all_cells_V": {"mean": -0.633, "standard_error": 0.081, "cells": 126, "mean_from_the_stack_with_no_layer": -0.372}, "r2SCAN": {"vacuum_step_hafnia_less_silica_eV": -1.184, "slab_gap_eV": 3.761, "highest_filled_state_shares": {"O": 0.93, "Si": 0.03, "Hf": 0.01, "Li": 0.04, "Al": 0.0}, "lowest_empty_state_shares": {"O": 0.4, "Si": 0.0, "Hf": 0.59, "Li": 0.0, "Al": 0.0}, "threshold_shift_V": -0.638, "largest_force_left_eV_per_angstrom": 0.043, "dopants": {"Al": {"effective_coordination_number": 4.46, "oxygen_bond_angstrom": 1.829, "share_of_its_oxygens_on_Si": 0.12, "share_of_its_oxygens_on_Hf": 0.88}, "Li": {"effective_coordination_number": 3.08, "oxygen_bond_angstrom": 1.935, "share_of_its_oxygens_on_Si": 0.56, "share_of_its_oxygens_on_Hf": 0.62}}, "Si_O_Si_bridges": 41, "oxygens_on_one_Si": 14, "O_O_bonds": 0}, "structure_from_the_learned_potentials": {"cell_angstrom": [10.5, 10.5, 28.0], "elements": "O O Si O O O O O O Si Si Si Si O O Si O Si O O O Si Si O O Si O O Si O O O O Si O Si Si O O Si O O O O O O O O Si O O O Si O O O O Si Si Si Si O Si Si O O O O O Si O O Hf O O Hf O Hf Hf O O O Hf Hf O O Hf O Hf O Hf O O O Hf O Hf O O O O O Hf O O O O O O O O O O O O O O O O Hf O O Hf Hf O O O Hf O O Hf Hf O O O Hf O O Hf Hf O Hf Hf Hf Li O O O Al Li Li Li O Li O Li Al O", "tags": "11001001010010001110111011101010100111100110100101100101011000010011101021212121212121112222221211111221222211121111211111121122221122221221212211111111111111", "positions_angstrom": [[2.46, 4.919, 12.609], [4.528, 8.51, 10.083], [0.344, 5.976, 6.373], [9.718, 9.804, 5.562], [2.834, 2.189, 9.308], [4.152, 6.838, 8.06], [7.251, 0.693, 5.446], [0.385, 1.317, 15.035], [0.529, 8.757, 7.681], [6.894, 9.63, 12.899], [0.458, 9.596, 9.053], [3.5, 6.407, 6.633], [3.195, 5.549, 11.316], [6.832, 5.11, 6.923], [0.654, 3.058, 8.105], [5.507, 4.121, 6.792], [6.812, 0.008, 9.912], [9.342, 8.532, 11.371], [7.809, 5.627, 9.275], [6.113, 8.684, 8.066], [0.492, 2.47, 10.717], [4.247, 3.039, 9.538], [8.414, 5.642, 10.785], [4.323, 5.068, 6.176], [0.325, 8.221, 12.02], [1.764, 8.119, 11.255], [7.023, 4.185, 14.89], [5.189, 3.599, 8.3], [1.15, 2.081, 9.282], [5.562, 2.706, 5.92], [3.651, 4.322, 10.37], [8.28, 10.356, 7.65], [6.276, 0.574, 12.415], [6.818, 10.139, 8.333], [4.544, 0.043, 5.53], [3.036, 4.563, 14.145], [8.512, 3.826, 15.241], [5.773, 8.542, 12.45], [9.624, 9.238, 9.934], [5.759, 1.071, 6.083], [3.595, 9.379, 7.68], [4.538, 6.395, 11.708], [5.266, 2.158, 10.494], [9.48, 6.137, 7.303], [4.44, 3.811, 13.896], [8.721, 3.647, 7.654], [3.735, 7.748, 5.671], [1.697, 9.128, 9.995], [0.486, 8.895, 6.046], [3.107, 1.29, 15.222], [8.467, 7.195, 11.224], [1.92, 6.02, 6.851], [4.563, 8.34, 8.484], [7.959, 2.074, 11.104], [1.916, 9.595, 5.602], [2.13, 6.62, 10.694], [0.292, 7.362, 5.477], [4.508, 8.021, 11.62], [6.585, 1.271, 10.928], [8.717, 0.44, 6.178], [3.476, 9.358, 6.052], [0.119, 4.393, 5.895], [10.071, 3.192, 6.889], [1.786, 1.928, 14.434], [9.642, 1.796, 6.176], [0.574, 0.648, 8.677], [3.049, 8.517, 12.205], [1.869, 3.573, 14.708], [8.486, 2.474, 16.33], [8.234, 5.179, 7.79], [8.401, 9.466, 12.315], [5.866, 0.78, 7.679], [6.701, 5.875, 21.027], [9.87, 4.923, 10.843], [4.952, 6.988, 20.736], [9.317, 3.304, 11.859], [6.7, 4.502, 22.499], [3.31, 1.522, 17.2], [1.454, 3.211, 22.127], [6.851, 5.636, 18.833], [3.203, 4.502, 22.498], [9.102, 4.954, 16.386], [8.452, 8.461, 22.123], [3.209, 6.63, 17.003], [1.455, 9.716, 20.54], [4.958, 7.965, 16.843], [8.578, 4.296, 18.401], [10.091, 5.632, 18.848], [3.201, 5.875, 21.025], [3.202, 9.752, 22.499], [10.202, 0.628, 21.023], [10.202, 4.504, 22.5], [3.202, 2.061, 22.554], [6.702, 7.311, 22.552], [1.481, 4.111, 18.443], [1.454, 4.466, 20.543], [10.377, 1.436, 17.044], [3.229, 5.551, 18.816], [1.456, 0.036, 16.988], [6.898, 3.057, 18.522], [8.308, 10.31, 16.749], [8.45, 4.466, 20.544], [8.452, 3.211, 22.127], [7.869, 7.604, 16.854], [10.202, 2.063, 22.551], [3.201, 7.31, 22.55], [4.952, 1.74, 20.737], [10.202, 7.314, 22.551], [9.845, 8.171, 15.346], [3.318, 3.067, 18.647], [2.188, 1.686, 12.915], [8.45, 9.716, 20.539], [1.378, 5.453, 16.989], [10.092, 3.009, 18.503], [10.099, 8.21, 18.347], [1.524, 2.559, 17.119], [8.452, 6.99, 20.736], [5.156, 5.524, 17.021], [1.571, 7.909, 16.716], [6.739, 1.503, 17.218], [6.553, 8.286, 18.84], [10.092, 0.257, 18.821], [8.343, 9.263, 18.53], [6.702, 0.625, 21.026], [3.258, 0.292, 18.878], [6.808, 0.374, 18.879], [10.201, 9.754, 22.493], [1.453, 8.461, 22.123], [4.952, 9.713, 20.542], [1.454, 1.742, 20.736], [10.292, 6.795, 16.852], [1.422, 9.247, 18.44], [4.953, 4.464, 20.541], [6.703, 2.061, 22.553], [6.703, 9.752, 22.498], [4.952, 8.459, 22.125], [5.076, 2.688, 16.869], [8.452, 1.742, 20.735], [3.202, 0.625, 21.027], [5.048, 4.139, 18.451], [1.452, 6.991, 20.734], [4.838, 9.35, 18.462], [10.201, 5.876, 21.027], [4.953, 3.21, 22.125], [4.09, 1.926, 13.521], [7.004, 9.418, 14.513], [9.362, 3.535, 13.874], [3.171, 8.218, 18.632], [8.277, 8.861, 15.62], [6.236, 4.442, 13.189], [5.347, 4.208, 15.514], [0.923, 9.337, 15.401], [7.635, 4.667, 11.821], [5.243, 9.302, 15.517], [5.107, 0.164, 16.895], [2.015, 2.987, 11.75], [6.339, 6.914, 17.578], [3.223, 5.868, 15.096]]}, "structure_after_r2SCAN": {"cell_angstrom": [10.5, 10.5, 28.0], "elements": "O O Si O O O O O O Si Si Si Si O O Si O Si O O O Si Si O O Si O O Si O O O O Si O Si Si O O Si O O O O O O O O Si O O O Si O O O O Si Si Si Si O Si Si O O O O O Si O O Hf O O Hf O Hf Hf O O O Hf Hf O O Hf O Hf O Hf O O O Hf O Hf O O O O O Hf O O O O O O O O O O O O O O O O Hf O O Hf Hf O O O Hf O O Hf Hf O O O Hf O O Hf Hf O Hf Hf Hf Li O O O Al Li Li Li O Li O Li Al O", "tags": "11001001010010001110111011101010100111100110100101100101011000010011101021212121212121112222221211111221222211121111211111121122221122221221212211111111111111", "positions_angstrom": [[2.547, 4.837, 12.502], [4.525, 8.54, 10.074], [0.344, 5.976, 6.373], [9.718, 9.804, 5.562], [2.884, 2.136, 9.222], [4.152, 6.838, 8.06], [7.251, 0.693, 5.446], [0.715, 1.06, 14.751], [0.529, 8.757, 7.681], [6.976, 9.585, 12.831], [0.458, 9.596, 9.053], [3.5, 6.407, 6.633], [3.239, 5.527, 11.22], [6.832, 5.11, 6.923], [0.654, 3.058, 8.105], [5.507, 4.121, 6.792], [6.812, -0.027, 9.913], [9.388, 8.49, 11.318], [7.786, 5.643, 9.257], [6.113, 8.684, 8.066], [0.59, 2.45, 10.674], [4.276, 2.993, 9.511], [8.479, 5.623, 10.726], [4.323, 5.068, 6.176], [0.359, 8.173, 11.966], [1.799, 8.092, 11.209], [7.286, 3.857, 14.661], [5.189, 3.599, 8.3], [1.211, 2.058, 9.23], [5.562, 2.706, 5.92], [3.647, 4.286, 10.28], [8.28, 10.356, 7.65], [6.343, 0.555, 12.411], [6.818, 10.139, 8.333], [4.544, 0.043, 5.53], [3.278, 4.375, 13.932], [8.784, 3.546, 15.012], [5.794, 8.539, 12.423], [9.624, 9.196, 9.883], [5.759, 1.071, 6.083], [3.595, 9.379, 7.68], [4.58, 6.377, 11.607], [5.295, 2.131, 10.487], [9.48, 6.137, 7.303], [4.671, 3.644, 13.585], [8.721, 3.647, 7.654], [3.735, 7.748, 5.671], [1.712, 9.133, 9.978], [0.486, 8.895, 6.046], [3.442, 1.044, 14.92], [8.508, 7.159, 11.223], [1.92, 6.02, 6.851], [4.563, 8.34, 8.484], [8.004, 2.037, 11.018], [1.916, 9.595, 5.602], [2.163, 6.602, 10.626], [0.292, 7.362, 5.477], [4.531, 8.003, 11.589], [6.624, 1.249, 10.906], [8.717, 0.44, 6.178], [3.476, 9.358, 6.052], [0.119, 4.393, 5.895], [10.071, 3.192, 6.889], [2.109, 1.693, 14.164], [9.642, 1.796, 6.176], [0.574, 0.648, 8.677], [3.068, 8.458, 12.192], [2.177, 3.327, 14.512], [8.798, 2.172, 16.045], [8.234, 5.179, 7.79], [8.461, 9.481, 12.2], [5.866, 0.78, 7.679], [7.063, 5.502, 20.736], [9.934, 4.914, 10.669], [5.314, 6.615, 20.445], [9.421, 3.258, 11.683], [7.062, 4.128, 22.208], [3.65, 1.193, 16.908], [1.816, 2.838, 21.836], [7.206, 5.29, 18.536], [3.565, 4.129, 22.207], [9.39, 4.664, 16.134], [8.814, 8.088, 21.832], [3.539, 6.326, 16.786], [1.817, 9.343, 20.25], [5.309, 7.635, 16.581], [8.917, 3.946, 18.128], [10.442, 5.265, 18.571], [3.563, 5.502, 20.734], [3.564, 9.378, 22.208], [10.564, 0.255, 20.732], [10.564, 4.131, 22.209], [3.564, 1.688, 22.263], [7.064, 6.938, 22.261], [1.807, 3.766, 18.155], [1.816, 4.093, 20.253], [10.71, 1.091, 16.746], [3.582, 5.197, 18.548], [1.798, -0.305, 16.655], [7.239, 2.698, 18.254], [8.726, 10.016, 16.488], [8.812, 4.093, 20.254], [8.814, 2.838, 21.836], [8.199, 7.316, 16.57], [10.564, 1.69, 22.26], [3.563, 6.937, 22.259], [5.314, 1.366, 20.446], [10.564, 6.941, 22.26], [10.166, 7.87, 15.07], [3.667, 2.725, 18.35], [2.501, 1.532, 12.631], [8.812, 9.342, 20.248], [1.714, 5.132, 16.732], [10.419, 2.652, 18.197], [10.435, 7.862, 18.086], [1.862, 2.212, 16.859], [8.814, 6.617, 20.445], [5.489, 5.197, 16.748], [1.895, 7.592, 16.45], [7.079, 1.173, 16.933], [6.896, 7.928, 18.574], [10.492, -0.1, 18.543], [8.68, 8.91, 18.249], [7.064, 0.252, 20.736], [3.589, -0.059, 18.582], [7.159, 0.016, 18.582], [10.563, 9.381, 22.202], [1.815, 8.088, 21.832], [5.314, 9.34, 20.251], [1.816, 1.369, 20.446], [10.626, 6.488, 16.576], [1.756, 8.935, 18.141], [5.315, 4.09, 20.251], [7.065, 1.688, 22.262], [7.065, 9.379, 22.207], [5.314, 8.086, 21.835], [5.423, 2.362, 16.58], [8.814, 1.369, 20.445], [3.564, 0.252, 20.737], [5.393, 3.794, 18.16], [1.814, 6.618, 20.444], [5.186, 9.014, 18.18], [10.563, 5.503, 20.737], [5.315, 2.837, 21.834], [4.384, 1.722, 13.18], [7.23, 9.238, 14.4], [9.665, 3.343, 13.658], [3.512, 7.884, 18.354], [8.606, 8.585, 15.352], [6.419, 4.288, 13.035], [5.604, 3.854, 15.254], [1.296, 8.963, 15.103], [7.756, 4.621, 11.759], [5.518, 8.973, 15.284], [5.438, -0.161, 16.619], [2.139, 2.964, 11.657], [6.685, 6.579, 17.296], [3.522, 5.675, 14.859]]}, "run_times": ["melt and quench of 2 cells with the learned potential PET-MAD, 64 runs (158 atoms): 1,994 to 8,509 s each on 4 vCPUs (AMD EPYC, Intel Xeon).", "r²SCAN relaxation, 126 runs (158 atoms): 89 to 1,089 s each on 16 vCPUs (AMD EPYC, Intel Xeon).", "HSE06 single point, 4 runs (158 atoms): 384 to 628 s each on 16 vCPUs (AMD EPYC, Intel Xeon)."]}